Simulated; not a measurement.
{"formula": "Cu2MgO3", "space_group": "Pmmn", "property": "vacancy", "of": {"defect": "Cu vacancy", "charge": 0}, "method": {"name": "r²SCAN supercell, relaxed in a fixed cell", "program": "dft", "known_error": "In 25 pure metals the vacancy's energy was 0.3 eV from the measured one on average and up to 1.1 eV off, and five vacancies other than O's in compounds with a gap were 0.2 to 1.1 eV too low; no alloy or metallic compound was checked, and of magnetic compounds only two oxides, whose O vacancies were 0.3 and 0.9 eV too high."}, "notes": ["Those differ slightly, which adds to the error of any difference between the runs, and can by itself fail a check.", "It is in an antiferromagnetic supercell of 96 atoms that repeats every 10.2 Å.", "In the compound the chemical potential of Cu is at most its element's, and wherever it is lower, the vacancy costs less by as much.", "Only the neutral defect was calculated, though in a crystal with a gap a charged one may cost less.", "The remaining notes are on the crystal's structure and ground state.", "r²SCAN can choose the wrong magnetic order, or give one to a crystal that really has none."], "caution": "Some of these results are doubtful; see the notes after them.", "structure": {"origin_choice": 2, "cell": {"a": 4.001, "b": 9.383, "c": 3.184}, "sites": [["Cu", "4e", 0.25, 0.5868, 0.1646], ["Mg", "2a", 0.25, 0.25, 0.3815], ["O", "2b", 0.25, 0.75, 0.5233], ["O", "4e", 0.25, 0.097, 0.8897]], "relaxed_in": "r²SCAN", "starting_structure": "a measured one from the Crystallography Open Database"}, "values": {"formation_energy_with_its_atom_put_in_its_element_eV": 1.96, "the_same_with_no_atom_moved_eV": 3.11, "element_as": "fcc Cu (space group Fm-3m)", "change_of_net_moment_muB": 1.0}, "ground_state": {"method": "r²SCAN", "program": "dft", "energy_above_hull_meV_per_atom": 35, "magnetic_order": "antiferromagnetic"}, "notes_on_the_results": {"notes": ["Relaxing moves the nearest atoms: 4 O by 0.10 to 0.36 Å outwards. The only distance that shortens by 0.4 Å or more, to under 3.6 Å, is Cu–O, from 2.55 to 2.04 Å.", "The crystal's gap in r²SCAN is 1.33 eV, and the vacancy leaves 2.0 empty states in it, about 0.4 eV above the valence band (from 0.1 to 0.5 eV in this cell), and 1.0 empty states in it, about 0.9 eV above the valence band. Further empty levels lie down to about 0.3 eV under the conduction band, and its filled levels lie up to about 0.1 eV above the valence band.", "Many real oxides, nitrides and halides trap a hole on one or two anions beside a cation's vacancy, and a functional without exact exchange tends to spread it. So such a vacancy's empty levels may lie much deeper in the gap, and nothing here shows that it is a shallow acceptor.", "A learned potential (PET-OMat) gave DFT its first guess, and found no other low minimum by pushing the atoms around this vacancy. Four further starting structures for DFT had a new bond between two of the vacancy's anions. Those gave no clearly lower form. Also relaxed: the same site from the undistorted crystal, 0.09 eV higher (its largest move is O's 0.39 Å and its shortest new contact is Cu–O at 2.02 Å).", "The remaining notes are on the crystal's structure and ground state.", "Without a U, the gap in r²SCAN of a compound with moments on an open d shell can be several times too narrow."]}, "run_times": {"this_property": ["The learned potential PET-OMat, relaxations of a supercell with a vacancy (95 atoms, 1 defect position): 25 s on 16 vCPUs (Intel Xeon).", "r²SCAN relaxation in a fixed cell, 7 runs (9 k-points, spin-polarised): from 2.0 min (96 atoms, 4 steps) to 7.8 min (95 atoms, 17 steps) on 16 vCPUs (AMD EPYC), summing to 37 min.", "r²SCAN single point, 10 runs (spin-polarised): from 13 s (24 atoms, 72 k-points) to 2.6 min (95 atoms, 9 k-points) on 16 vCPUs (AMD EPYC), summing to 18 min.", "r²SCAN single point (24 atoms, 36 k-points, spin-polarised): 15 s on 4 vCPUs (AMD EPYC).", "r²SCAN single point, 6 runs (95 atoms, 9 k-points, spin-polarised): 4.8 to 6.2 min each on 16 vCPUs (AMD EPYC), summing to 33 min.", "Together these used 24 vCPU-hours.", "Its runs, timed or not, include those on the perfect crystal, but not any shared ones behind its element's energy."]}}